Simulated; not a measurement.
{"material": "amorphous SiO₂/largely crystalline HfO₂ with an oxide layer of 75% Ti and 25% Mo", "family": "dipole layers between amorphous silica and largely crystalline hafnia", "design": {"dopant": "Ti", "codopant": "Mo", "share": 25}, "added_cations_1e14_per_cm2": {"Mo": 1.81, "Ti": 5.44}, "method": "Learned potentials made this structure. NEP89 quenched the two films, and PET-MAD relaxed them, and then, with every mass set to 25 u, melted the middle of the stack at 5000 K, held it at 3200 K for 4.5 ps, cooled it to 1400 K in 9 ps and then to 100 K, and relaxed it. r²SCAN at 500 eV (PAW, Γ point, dipole correction) then relaxed it for up to 12 steps, towards 0.12 eV/Å. Atoms tagged 0 stayed where the potentials put them, and those tagged 2 moved as one body. The undoped stacks' and crystalline oxides' values were calculated beforehand in the DFT code, with the same PAW files. A threshold shift is the vacuum step of a blank, which is the same stack with a layer of HfO₂, less this stack's.", "check_against_measurements": "This method missed its check: for six elements, differences between mean shifts were 0.32 V off, where 0.25 was allowed and predicting no change gives 0.44. That supports a large change's direction, and not its size. The other quantities are unchecked. No measured shift was compared for Mo. Measured with Ti alone, in other stacks: about +0.25 V for 1 nm of its oxide (Maeng et al., Applied Physics Letters 96, 082905, 2010).", "limits": "There is no silicon channel, gate metal or fixed charge, and the layer was put at the interface by hand. The potentials have no explicit long-range electrostatics. PET-MAD's energies favour large dipoles more than r²SCAN's do, so it probably exaggerates differences between layers. The slab's free faces can set its gap. The melt's height is fixed by an assumed volume for each oxide, which the added thickness mostly repeats.", "note": "This is one small glass. Its step scatters from glass to glass by 0.6 to 1.2 V, depending on the layer, so only the mean of many is a prediction. A state's shares are as the DFT code divides it among the atoms, and another division would give other shares.", "zero_of_the_shifts": "The blank only adds HfO₂ to HfO₂, which should shift nothing, yet its vacuum step lies 0.26 ± 0.05 V from that of the stack with no layer, for an unknown cause. So the zero of these shifts is unsure by about that much, and those from the blank were mostly more negative than the measured ones. This layer's mean shift is negative from the blank and positive from the stack with no layer, so the calculation doesn't show which way it moves a threshold.", "threshold_shift_of_all_cells_V": {"mean": -0.128, "standard_error": 0.061, "cells": 125, "mean_from_the_stack_with_no_layer": 0.131}, "r2SCAN": {"vacuum_step_hafnia_less_silica_eV": -2.112, "slab_gap_eV": 3.042, "highest_filled_state_shares": {"Si": 0.02, "O": 0.96, "Hf": 0.01, "Ti": 0.0, "Mo": 0.0}, "lowest_empty_state_shares": {"Si": 0.02, "O": 0.35, "Hf": 0.0, "Ti": 0.12, "Mo": 0.51}, "threshold_shift_V": 0.708, "largest_force_left_eV_per_angstrom": 0.453, "dopants": {"Mo": {"effective_coordination_number": 4.24, "oxygen_bond_angstrom": 1.791, "share_of_its_oxygens_on_Si": 0.33, "share_of_its_oxygens_on_Hf": 0.22}, "Ti": {"effective_coordination_number": 4.22, "oxygen_bond_angstrom": 1.855, "share_of_its_oxygens_on_Si": 0.05, "share_of_its_oxygens_on_Hf": 0.73}}, "Si_O_Si_bridges": 44, "oxygens_on_one_Si": 8, "O_O_bonds": 0}, "structure_from_the_learned_potentials": {"cell_angstrom": [10.5, 10.5, 29.0], "elements": "Si O Si O O Si Si O Si O O O O Si O Si O O O O Si O Si O O Si Si Si O O O O Si O O Si O O O Si O O O Si O Si O O O O O O O Si Si O O O O O O O Si Si Si O Si O O Si O O O Hf O O O Hf Hf O Hf O O O O O O O O O O Hf O O O Hf O O O Hf O O O O O Hf O O O Hf O Hf O Hf Hf O Hf O O O O O Hf Hf O Hf Hf O O O Hf O Hf Hf O O Hf O O O Hf O Hf Hf Ti O O O Mo O Mo O O O Ti Ti O O O O O O O Ti Ti O Ti O O O", "tags": "00001100011011111111101000011110101011010100110101001100111000000000110012211121221212212221111111212211222122122122121112221111221221122122211111111111111111111111111111", "positions_angstrom": [[4.75, 7.036, 8.456], [2.42, 5.132, 5.71], [0.911, 1.338, 5.975], [9.968, 1.146, 5.206], [8.367, 0.873, 11.764], [7.396, 5.697, 9.131], [4.015, 5.354, 6.088], [6.361, 6.863, 8.666], [9.177, 10.267, 5.639], [10.157, 8.087, 9.552], [5.718, 0.517, 11.604], [8.077, 5.046, 7.809], [8.536, 8.002, 17.006], [4.285, 0.663, 10.852], [6.454, 4.766, 10.068], [9.256, 7.444, 10.716], [3.136, 4.37, 9.992], [9.968, 4.49, 12.634], [4.54, 0.771, 9.242], [2.081, 8.811, 9.247], [1.759, 4.709, 9.208], [4.184, 5.686, 7.697], [3.012, 8.42, 10.507], [8.884, 2.545, 7.921], [4.571, 6.675, 5.3], [6.017, 2.934, 6.063], [1.333, 4.062, 6.304], [6.996, 1.397, 11.158], [2.152, 7.557, 11.609], [7.171, 5.316, 12.669], [3.471, 9.811, 11.184], [9.097, 10.41, 7.279], [9.891, 9.948, 13.773], [2.568, 8.235, 5.319], [3.569, 2.037, 11.312], [8.727, 3.839, 6.948], [7.932, 8.283, 11.127], [7.064, 1.298, 9.532], [7.56, 3.459, 5.858], [0.544, 3.737, 11.736], [10.188, 4.301, 6.31], [6.833, 2.881, 11.72], [1.618, 2.688, 5.469], [0.97, 7.788, 8.672], [1.506, 6.271, 8.847], [9.905, 0.849, 11.291], [4.386, 8.223, 7.396], [10.493, 10.165, 12.247], [6.209, 0.022, 7.315], [9.92, 0.68, 9.69], [0.701, 8.116, 7.137], [10.209, 9.089, 5.119], [0.546, 4.247, 10.185], [3.403, 3.657, 11.429], [6.171, 10.5, 5.685], [0.667, 1.459, 7.575], [8.661, 6.085, 10.058], [4.724, 4.359, 12.045], [4.163, 7.438, 9.914], [5.818, 1.536, 5.224], [7.659, 10.104, 5.109], [1.819, 3.884, 7.825], [4.148, 8.184, 5.773], [5.887, 1.155, 8.424], [1.2, 8.951, 5.833], [4.926, 4.071, 5.67], [9.696, 1.158, 8.165], [5.078, 9.391, 5.184], [0.206, 2.162, 11.715], [6.3, 4.391, 11.636], [1.77, 10.483, 5.845], [5.759, 2.565, 7.634], [1.376, 5.91, 18.127], [4.239, 2.536, 23.467], [0.239, 9.54, 21.878], [8.576, 2.2, 19.29], [4.657, 0.161, 14.257], [5.219, 9.31, 19.803], [6.905, 7.786, 22.364], [0.955, 0.795, 20.15], [4.242, 6.035, 23.466], [3.096, 0.787, 23.889], [6.726, 4.233, 20.103], [5.538, 7.784, 23.836], [8.949, 10.019, 19.014], [0.241, 6.038, 21.878], [5.49, 9.539, 21.88], [7.659, 6.183, 18.427], [0.286, 4.286, 23.833], [8.015, 2.536, 22.075], [8.018, 6.036, 22.073], [2.736, 6.102, 19.588], [6.764, 7.769, 20.257], [6.572, 9.375, 18.339], [2.904, 8.071, 14.115], [5.856, 5.993, 19.554], [0.321, 8.709, 14.33], [2.957, 4.171, 16.62], [8.346, 4.286, 23.886], [10.281, 5.844, 19.799], [5.487, 2.537, 21.88], [3.097, 7.787, 23.888], [4.322, 7.371, 19.413], [1.538, 7.583, 20.286], [0.236, 2.535, 21.876], [9.491, 2.535, 23.463], [3.095, 4.287, 23.891], [1.044, 9.579, 18.255], [5.537, 4.285, 23.836], [9.494, 9.535, 23.467], [6.228, 0.783, 20.092], [9.49, 6.035, 23.464], [0.289, 0.787, 23.835], [7.767, 3.952, 18.063], [1.654, 4.286, 22.362], [2.767, 9.537, 22.076], [2.287, 0.776, 18.396], [5.49, 6.036, 21.879], [5.669, 7.828, 13.119], [6.166, 2.573, 18.136], [4.205, 4.705, 19.829], [8.348, 0.788, 23.891], [4.241, 9.536, 23.465], [6.904, 0.786, 22.365], [9.332, 4.354, 20.585], [7.388, 0.828, 18.292], [8.631, 4.736, 14.03], [8.39, 2.121, 16.89], [2.764, 2.537, 22.078], [2.768, 6.035, 22.076], [5.088, 2.781, 19.826], [5.537, 0.788, 23.838], [1.654, 0.786, 22.361], [1.002, 4.183, 17.01], [4.45, 5.73, 14.788], [8.016, 9.537, 22.082], [1.656, 7.786, 22.362], [6.289, 0.488, 16.456], [8.347, 7.784, 23.89], [0.288, 7.788, 23.834], [6.903, 4.286, 22.362], [1.435, 4.49, 20.245], [7.637, 7.846, 13.022], [10.361, 2.776, 19.804], [0.157, 9.445, 19.717], [5.094, 2.882, 15.282], [7.797, 4.786, 16.147], [3.622, 10.012, 19.099], [1.337, 7.562, 13.318], [3.376, 2.136, 19.321], [4.85, 1.103, 15.65], [9.813, 4.419, 18.208], [1.184, 6.063, 14.044], [8.304, 6.701, 14.618], [4.611, 4.505, 16.115], [4.693, 7.497, 14.543], [9.974, 7.285, 12.189], [5.559, 5.223, 17.54], [10.135, 0.704, 14.744], [5.949, 7.646, 15.883], [9.562, 7.753, 19.794], [2.068, 3.914, 12.315], [3.329, 0.913, 16.597], [7.454, 6.686, 16.351], [9.3, 2.206, 15.347], [8.359, 9.471, 13.811], [8.102, 8.273, 18.735], [8.139, 2.811, 14.191], [10.322, 3.796, 15.411], [0.951, 2.441, 17.971]]}, "structure_after_r2SCAN": {"cell_angstrom": [10.5, 10.5, 29.0], "elements": "Si O Si O O Si Si O Si O O O O Si O Si O O O O Si O Si O O Si Si Si O O O O Si O O Si O O O Si O O O Si O Si O O O O O O O Si Si O O O O O O O Si Si Si O Si O O Si O O O Hf O O O Hf Hf O Hf O O O O O O O O O O Hf O O O Hf O O O Hf O O O O O Hf O O O Hf O Hf O Hf Hf O Hf O O O O O Hf Hf O Hf Hf O O O Hf O Hf Hf O O Hf O O O Hf O Hf Hf Ti O O O Mo O Mo O O O Ti Ti O O O O O O O Ti Ti O Ti O O O", "tags": "00001100011011111111101000011110101011010100110101001100111000000000110012211121221212212221111111212211222122122122121112221111221221122122211111111111111111111111111111", "positions_angstrom": [[4.75, 7.036, 8.456], [2.42, 5.132, 5.71], [0.911, 1.338, 5.975], [9.968, 1.146, 5.206], [8.336, 0.889, 11.768], [7.37, 5.678, 9.118], [4.015, 5.354, 6.088], [6.361, 6.863, 8.666], [9.177, 10.267, 5.639], [10.094, 8.041, 9.5], [5.687, 0.594, 11.617], [8.077, 5.046, 7.809], [8.195, 8.012, 16.894], [4.26, 0.671, 10.846], [6.369, 4.773, 10.022], [9.324, 7.319, 10.716], [3.073, 4.376, 10.008], [9.818, 4.377, 12.556], [4.539, 0.776, 9.242], [2.054, 8.757, 9.354], [1.706, 4.691, 9.208], [4.184, 5.686, 7.697], [3.051, 8.375, 10.574], [8.884, 2.545, 7.921], [4.571, 6.675, 5.3], [6.017, 2.934, 6.063], [1.333, 4.062, 6.304], [6.978, 1.44, 11.155], [2.365, 7.484, 11.748], [7.012, 5.38, 12.636], [3.489, 9.802, 11.18], [9.097, 10.41, 7.279], [9.698, 9.784, 13.662], [2.568, 8.235, 5.319], [3.479, 2.018, 11.281], [8.727, 3.839, 6.948], [8.076, 8.095, 11.37], [7.058, 1.306, 9.536], [7.56, 3.459, 5.858], [0.468, 3.652, 11.708], [10.188, 4.301, 6.31], [6.858, 2.944, 11.678], [1.618, 2.688, 5.469], [0.97, 7.788, 8.672], [1.455, 6.252, 8.865], [9.865, 0.778, 11.275], [4.386, 8.223, 7.396], [10.359, 9.994, 12.152], [6.209, 0.022, 7.315], [9.89, 0.658, 9.678], [0.701, 8.116, 7.137], [10.209, 9.089, 5.119], [0.49, 4.158, 10.154], [3.317, 3.627, 11.422], [6.171, 10.5, 5.685], [0.667, 1.459, 7.575], [8.626, 6.012, 10.074], [4.654, 4.301, 12.029], [4.182, 7.424, 9.913], [5.818, 1.536, 5.224], [7.659, 10.104, 5.109], [1.819, 3.884, 7.825], [4.148, 8.184, 5.773], [5.887, 1.155, 8.424], [1.2, 8.951, 5.833], [4.926, 4.071, 5.67], [9.696, 1.158, 8.165], [5.078, 9.391, 5.184], [0.211, 2.057, 11.736], [6.209, 4.407, 11.583], [1.77, 10.483, 5.845], [5.759, 2.565, 7.634], [0.902, 6.126, 17.907], [3.616, 2.725, 23.218], [-0.384, 9.729, 21.63], [8.183, 2.35, 19.012], [4.155, 0.416, 13.976], [4.713, 9.509, 19.502], [6.282, 7.975, 22.116], [0.47, 0.98, 19.909], [3.618, 6.224, 23.217], [2.473, 0.976, 23.64], [6.155, 4.43, 19.952], [4.915, 7.974, 23.588], [8.428, 10.172, 18.835], [-0.382, 6.227, 21.63], [4.866, 9.728, 21.632], [7.357, 6.304, 18.45], [-0.337, 4.475, 23.585], [7.392, 2.725, 21.827], [7.394, 6.226, 21.825], [2.224, 6.276, 19.382], [6.208, 7.971, 20.012], [6.115, 9.501, 18.07], [2.666, 8.197, 14.173], [5.337, 6.195, 19.296], [0.065, 8.501, 14.223], [2.682, 4.44, 16.586], [7.722, 4.476, 23.638], [9.749, 6.087, 19.492], [4.863, 2.726, 21.631], [2.474, 7.976, 23.639], [3.786, 7.56, 19.263], [0.969, 7.746, 20.043], [-0.387, 2.724, 21.627], [8.867, 2.724, 23.215], [2.471, 4.476, 23.643], [0.512, 9.762, 18.028], [4.913, 4.474, 23.587], [8.87, 9.724, 23.218], [5.709, 0.964, 19.844], [8.867, 6.224, 23.215], [-0.334, 0.976, 23.587], [7.461, 4.164, 18.211], [1.031, 4.476, 22.114], [2.144, 9.726, 21.828], [1.829, 0.869, 18.1], [4.866, 6.225, 21.63], [5.28, 7.829, 12.734], [5.836, 2.851, 17.919], [3.703, 4.853, 19.456], [7.724, 0.977, 23.642], [3.618, 9.726, 23.217], [6.281, 0.976, 22.117], [8.728, 4.535, 20.144], [6.921, 0.97, 17.997], [8.487, 4.626, 13.958], [8.191, 1.614, 16.606], [2.141, 2.726, 21.829], [2.145, 6.224, 21.828], [4.606, 2.919, 19.549], [4.914, 0.977, 23.589], [1.03, 0.975, 22.113], [0.693, 4.361, 16.774], [4.148, 5.781, 14.552], [7.393, 9.726, 21.834], [1.032, 7.975, 22.114], [5.56, 0.687, 16.365], [7.724, 7.973, 23.642], [-0.335, 7.977, 23.586], [6.28, 4.475, 22.114], [0.87, 4.665, 20.016], [7.249, 7.736, 13.093], [9.992, 2.947, 19.52], [-0.387, 9.65, 19.496], [4.669, 3.076, 15.088], [7.456, 4.792, 16.132], [3.234, 10.074, 18.509], [1.205, 7.426, 13.262], [2.954, 2.1, 19.166], [4.252, 1.329, 15.391], [9.499, 4.538, 17.93], [1.172, 5.961, 14.103], [8.228, 6.61, 14.543], [4.31, 4.712, 15.958], [4.394, 7.551, 14.218], [10.333, 7.029, 11.96], [5.219, 5.73, 17.268], [10.032, 0.59, 14.543], [5.913, 7.702, 15.284], [9.034, 7.981, 19.683], [1.976, 3.879, 12.312], [2.671, 1.222, 16.257], [7.193, 6.658, 16.162], [9.124, 2.035, 15.181], [8.145, 9.366, 13.764], [7.608, 8.408, 18.553], [7.907, 2.744, 14.125], [10.025, 3.751, 15.264], [0.641, 2.628, 17.76]]}, "run_times": ["melt and quench of 2 cells with the learned potential PET-MAD, 64 runs (170 atoms): 2,052 to 5,872 s each on 4 vCPUs (AMD EPYC, Intel Xeon).", "r²SCAN relaxation, 127 runs (170 atoms): 117 to 719 s each on 16 vCPUs (AMD EPYC, Intel Xeon).", "HSE06 single point, 4 runs (170 atoms): 478 to 1,026 s each on 16 vCPUs (AMD EPYC, Intel Xeon)."]}